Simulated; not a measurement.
{"conductor": "Rh (fcc)", "space_group": "Fm-3m (225)", "shape": "a free-standing (111) film", "atoms_in_the_bare_cut's_repeat": "Rh5", "nominal_thickness_nm_at_r²SCAN's_lattice": 1.1, "series": ["The (111) films of Rh (fcc)", "Conductors' bare films of about 1.15 nm in thickness"], "about": "The ballistic conductance counts the channels that are open along the current, with the atoms at rest. It's the most that this perfect periodic structure could pass, with ideal contacts, and isn't a resistivity: a real line conducts far less once it's longer than a mean free path, and roughness can scatter its surface's states most.", "method": "Plane-wave PAW DFT in VASP, in r²SCAN, PBEsol, RPBE and PBEsol+SOC, at 450 eV, with the datasets Rh_pv, about 15 Å of vacuum and no dipole correction. The structure is r²SCAN's, and in PBEsol and RPBE it's scaled evenly to that method's own bulk volume, without being relaxed again. PBEsol+SOC adds spin–orbit coupling to PBEsol's converged potential, without further self-consistency. The self-consistent run, which gives the work function, has a Gaussian smearing of 0.06 eV, and k-points that span 60 Å or more. In its fixed potential we took the bands and their slopes at 750 k-points in r²SCAN, on a mesh that is 2 times as fine near the Fermi level. Our own script then continued each level linearly across its cell of that mesh, found the chemical potential at 300 K, and averaged the number of open channels over the electrons' energies. The bulk's values are calculated likewise, along the same direction. The nominal thickness is that of a layer that holds the conductor's atoms at the bulk's mean volume for an atom. The excess energy is at 0 K, over as much of the bulk crystal as its atoms make. 1 fΩ m² is 10⁻¹⁵ Ω m², and one quantum is 77.5 µS.", "structure_found_by": "It's a flat cut through the crystal. It keeps r²SCAN's bulk lattice along its plane, in the shortest repeat. PBEsol relaxed all its atoms, both as cut and from a shaken start with no symmetry. The shaken one ended no lower, to within 4 meV, so r²SCAN then relaxed the other. Longer repeats and other packings weren't searched, so it needn't be the lowest form, and a real film might reconstruct or break up. r²SCAN's relaxation has 0.1 eV of smearing, and k-points that span 40 Å or more. With those it also tried a start with parallel moments and one with mixed signs. The cell is 0.016 eV lower with moments, so it was relaxed again with them, and the other methods start from those. Each method's final run also started from larger moments, whose state is taken, with no further relaxation, if it's over 3 meV lower. Another magnetic order may be lower still.", "tests": "Our sums gave free electrons' exact conductance within 1% in one, two and three dimensions, but they can miscount at a node or a small gap, usually upwards, unless the mesh there is very fine. Several metals' bulk conductances are within about 1% of those that a second code, our DFT code, gave by another method, and CoSi's and CuAl2's within 3%. A finer mesh moved most tested bulks' by at most about 1%. In seven films, of Cu, Ru, Mo, NiAl, MoP, CoSi and NbAs, a cutoff of 600 eV, 5 Å more vacuum, denser k-points or a finer mesh for the bands moved r²SCAN's conductance by at most 1.1%, its excess energy by 0.4% and its work function by 0.03 eV (0.7%). ", "lab_check": "The conductance hasn't been checked against measurements. The work functions missed our check, on 24 clean faces of ten elements, in films of 1.5 nm or more, against Derry, Kern and Worth's recommended values (as arXiv:1902.07811 quotes them). On average r²SCAN's were 0.28 eV (5.9%) off, PBEsol's 0.20 eV (4.2%) and RPBE's 0.41 eV (8.7%), mostly too low, where our mark was 5%. Their changes between faces were 38 to 43% off, against a mark of 35%, though about 89% had the right sign.", "doubts": ["Some of these results are doubtful; see the notes after them."], "results": {"r²SCAN": {"ballistic_conductance_along": {"[10-1]": {"in_quanta_of_2e2_over_h_per_nm_of_width": 25.8, "per_area_of_the_cross_section_per_fOhm_m2": 1.82, "the_bulk's_per_fOhm_m2": 2.31, "over_the_bulk's": 0.787, "quanta_with_the_chemical_potential_shifted_by_eV": {"-0.2": 25.9, "-0.1": 25.3, "+0.1": 26.3, "+0.2": 24.7}, "percent_in_the_up_spin": 50, "conductivity_over_the_bulk's_if_all_states_had_one_lifetime": 0.641}, "[1-21]": {"in_quanta_of_2e2_over_h_per_nm_of_width": 25.2, "per_area_of_the_cross_section_per_fOhm_m2": 1.78, "the_bulk's_per_fOhm_m2": 2.31, "over_the_bulk's": 0.772, "quanta_with_the_chemical_potential_shifted_by_eV": {"-0.2": 24.8, "-0.1": 24.5, "+0.1": 25.7, "+0.2": 24.2}, "percent_in_the_up_spin": 50, "conductivity_over_the_bulk's_if_all_states_had_one_lifetime": 0.641}}, "density_of_states_at_the_chemical_potential_per_eV_and_atom_of_the_conductor": 1.38, "the_bulk's_density_of_states": 1.23, "work_function_eV": 5.18, "excess_energy_eV_per_atom": 0.347, "excess_energy_per_nominal_surface_J_m2": 2.22, "moments_in_the_atoms'_spheres_muB": {"least": -0.29, "most": 0.29, "sum": 0.0}}, "PBEsol": {"lengths_scaled_by": 0.9935, "ballistic_conductance_along": {"[10-1]": {"in_quanta_of_2e2_over_h_per_nm_of_width": 27.6, "per_area_of_the_cross_section_per_fOhm_m2": 1.96, "the_bulk's_per_fOhm_m2": 2.33, "over_the_bulk's": 0.842, "quanta_with_the_chemical_potential_shifted_by_eV": {"-0.2": 27.5, "-0.1": 27.4, "+0.1": 26.5, "+0.2": 25.5}, "conductivity_over_the_bulk's_if_all_states_had_one_lifetime": 0.68}, "[1-21]": {"in_quanta_of_2e2_over_h_per_nm_of_width": 26.8, "per_area_of_the_cross_section_per_fOhm_m2": 1.9, "the_bulk's_per_fOhm_m2": 2.32, "over_the_bulk's": 0.819, "quanta_with_the_chemical_potential_shifted_by_eV": {"-0.2": 26.5, "-0.1": 26.4, "+0.1": 25.9, "+0.2": 25.0}, "conductivity_over_the_bulk's_if_all_states_had_one_lifetime": 0.68}}, "density_of_states_at_the_chemical_potential_per_eV_and_atom_of_the_conductor": 1.57, "the_bulk's_density_of_states": 1.24, "work_function_eV": 5.33, "excess_energy_eV_per_atom": 0.372, "excess_energy_per_nominal_surface_J_m2": 2.41, "moments_in_the_atoms'_spheres_muB": "none"}, "RPBE": {"lengths_scaled_by": 1.0128, "ballistic_conductance_along": {"[10-1]": {"in_quanta_of_2e2_over_h_per_nm_of_width": 26.8, "per_area_of_the_cross_section_per_fOhm_m2": 1.87, "the_bulk's_per_fOhm_m2": 2.26, "over_the_bulk's": 0.827, "quanta_with_the_chemical_potential_shifted_by_eV": {"-0.2": 27.1, "-0.1": 26.6, "+0.1": 26.0, "+0.2": 25.3}, "conductivity_over_the_bulk's_if_all_states_had_one_lifetime": 0.667}, "[1-21]": {"in_quanta_of_2e2_over_h_per_nm_of_width": 26.1, "per_area_of_the_cross_section_per_fOhm_m2": 1.82, "the_bulk's_per_fOhm_m2": 2.26, "over_the_bulk's": 0.806, "quanta_with_the_chemical_potential_shifted_by_eV": {"-0.2": 26.2, "-0.1": 25.6, "+0.1": 25.5, "+0.2": 24.7}, "conductivity_over_the_bulk's_if_all_states_had_one_lifetime": 0.667}}, "density_of_states_at_the_chemical_potential_per_eV_and_atom_of_the_conductor": 1.75, "the_bulk's_density_of_states": 1.38, "work_function_eV": 5.0, "excess_energy_eV_per_atom": 0.287, "excess_energy_per_nominal_surface_J_m2": 1.79, "moments_in_the_atoms'_spheres_muB": "none"}, "PBEsol+SOC": {"lengths_scaled_by": 0.9935, "ballistic_conductance_along": {"[10-1]": {"in_quanta_of_2e2_over_h_per_nm_of_width": 27.0, "per_area_of_the_cross_section_per_fOhm_m2": 1.92, "the_bulk's_per_fOhm_m2": 2.28, "over_the_bulk's": 0.839, "quanta_with_the_chemical_potential_shifted_by_eV": {"-0.2": 27.1, "-0.1": 27.2, "+0.1": 26.0, "+0.2": 24.8}, "conductivity_over_the_bulk's_if_all_states_had_one_lifetime": 0.668}, "[1-21]": {"in_quanta_of_2e2_over_h_per_nm_of_width": 26.1, "per_area_of_the_cross_section_per_fOhm_m2": 1.85, "the_bulk's_per_fOhm_m2": 2.28, "over_the_bulk's": 0.814, "quanta_with_the_chemical_potential_shifted_by_eV": {"-0.2": 26.1, "-0.1": 26.2, "+0.1": 25.4, "+0.2": 24.4}, "conductivity_over_the_bulk's_if_all_states_had_one_lifetime": 0.668}}, "density_of_states_at_the_chemical_potential_per_eV_and_atom_of_the_conductor": 1.57, "the_bulk's_density_of_states": 1.24}}, "agreement_on_the_conductance_per_area": {"[10-1]": {"range_across_methods_as_percent_of_their_mean": 7, "it_is": "below the bulk's in every method"}, "[1-21]": {"range_across_methods_as_percent_of_their_mean": 7, "it_is": "below the bulk's in every method"}}, "inside_the_film": {"about": "In r²SCAN. The shares of the conductance along [10-1] weigh each state by its projections on the atoms' spheres, which favour d orbitals.", "layers": 5, "spacings_of_the_top_layers_in_the_bulk_and_here_A": [[2.197, 2.16], [2.197, 2.196], [2.197, 2.197]], "percent_of_the_conductance_by_layer_from_the_top": [["Rh", 21.6], ["Rh", 19.9], ["Rh", 17.0], ["Rh", 19.9], ["Rh", 21.6]]}, "structure_in_r²SCAN": {"repeat_A": [[2.6902, 0.0, 0.0], [1.3451, 2.3298, 0.0]], "currents'_directions": {"[10-1]": [1.0, 0.0, 0.0], "[1-21]": [0.0, -1.0, 0.0]}, "atoms_A": [["Rh", 1.345, 0.777, 7.544], ["Rh", 0.0, 0.0, 9.704], ["Rh", 2.69, 1.553, 11.9], ["Rh", 1.345, 0.777, 14.096], ["Rh", 0.0, 0.0, 16.256]], "their_moments_muB": [-0.47, -0.3, 0.0, 0.3, 0.47]}, "notes_on_the_results": {"doubts": ["It has moments in r²SCAN, unlike the bulk in these runs. r²SCAN tends to overestimate a metal's moments, so they may be too large or spurious.", "The methods differ by over half on the largest moment, which is part of their spread."]}, "run_times": ["r²SCAN relaxation of a bulk crystal, in VASP, 2 runs (1 atoms): 15 to 30 s each on 16 vCPUs (AMD EPYC).", "r²SCAN bands of a bulk crystal, in VASP (1 atoms): 231 s on 16 vCPUs (Intel Xeon).", "PBEsol relaxation of a bulk crystal, in VASP, 2 runs (1 atoms): 5 to 12 s each on 16 vCPUs (AMD EPYC).", "PBEsol bands of a bulk crystal, in VASP (1 atoms): 99 s on 16 vCPUs (AMD EPYC).", "RPBE relaxation of a bulk crystal, in VASP, 2 runs (1 atoms): 14 to 16 s each on 16 vCPUs (AMD EPYC).", "RPBE bands of a bulk crystal, in VASP (1 atoms): 103 s on 16 vCPUs (AMD EPYC).", "PBEsol bands with spin–orbit coupling of a bulk crystal, in VASP (1 atoms): 323 s on 16 vCPUs (AMD EPYC).", "PBEsol relaxation of a film, in VASP, 2 runs (5 atoms): 64 to 216 s each on 16 vCPUs (AMD EPYC, Intel Xeon).", "r²SCAN relaxation of a film, in VASP, 2 runs (5 atoms): 184 to 411 s each on 16 vCPUs (AMD EPYC, Intel Xeon).", "r²SCAN single point of a film, in VASP, 3 runs (5 atoms): 216 to 280 s each on 16 vCPUs (AMD EPYC, Intel Xeon).", "r²SCAN bands of a film, in VASP (5 atoms): 2,163 s on 16 vCPUs (Intel Xeon).", "r²SCAN single point of a bulk crystal, in VASP (1 atoms): 71 s on 16 vCPUs (Intel Xeon).", "PBEsol bands of a film, in VASP (5 atoms): 829 s on 16 vCPUs (AMD EPYC).", "PBEsol single point of a film, in VASP (5 atoms): 73 s on 16 vCPUs (Intel Xeon).", "PBEsol single point of a bulk crystal, in VASP (1 atoms): 22 s on 16 vCPUs (AMD EPYC).", "RPBE bands of a film, in VASP (5 atoms): 1,376 s on 16 vCPUs (AMD EPYC).", "RPBE single point of a film, in VASP (5 atoms): 94 s on 16 vCPUs (AMD EPYC).", "RPBE single point of a bulk crystal, in VASP (1 atoms): 17 s on 16 vCPUs (AMD EPYC).", "PBEsol bands with spin–orbit coupling of a film, in VASP (5 atoms): 2,509 s on 16 vCPUs (AMD EPYC)."]}